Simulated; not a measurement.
{"material": "amorphous Ni₇₄B₂₆", "nominal_atomic_percent": {"B": 26.0, "Ni": 74.0}, "how_its_cells_were_made": "The learned potential PET-MAD-S 1.6 cooled 6 melts of about 100 atoms (starting temperature 2300 to 2700 K) at 64 to 73 K/ps, with its pressure corrected to DFT's, to 45% of their starting temperature, and then to 300 K in a few ps. VASP, in r²SCAN at one k-point, with collinear spin from a ferromagnetic start, then relaxed each glass's atoms and volume at 0 K. So fast a quench leaves more disorder than a real glass has, and the composition may really crystallise or unmix.", "cell": "Number 5 of 6. One cell's values scatter about the glass's.", "atoms_in_the_cell": {"B": 26, "Ni": 74}, "structure": {"method": "A learned potential's quench, relaxed in r²SCAN by VASP.", "cubic_cell_side_angstrom": 9.754, "positions_angstrom": {"B": [[6.97, 9.16, 5.49], [1.87, 8.36, 2.6], [7.29, 5.41, 5.11], [4.29, 4.62, 5.28], [9.68, 3.26, 6.3], [6.78, 4.8, 8.42], [5.89, 3.93, 2.25], [7.9, 7.87, 8.3], [1.9, 1.71, 3.62], [0.6, 2.12, 9.18], [7.81, 7.15, 2.45], [7.29, 1.1, 1.89], [0.44, 5.54, 9.53], [5.76, 1.92, 4.83], [6.96, 1.07, 8.35], [2.77, 5.25, 1.81], [4.7, 8.24, 3.28], [4.26, 9.39, 7.61], [0.31, 9.7, 6.45], [3.57, 5.71, 8.41], [3.26, 2.41, 7.32], [5.3, 7.67, 0.35], [3.5, 2.03, 2.39], [1.75, 8.26, 8.97], [1.91, 6.82, 6.08], [9.16, 4.33, 2.58]], "Ni": [[5.9, 5.12, 6.55], [8.8, 1.97, 7.83], [7.44, 2.52, 5.74], [9.62, 7.69, 9.48], [3.81, 6.4, 6.61], [8.91, 8.96, 4.85], [8.08, 9.48, 7.11], [4.25, 3.43, 1.12], [5.34, 8.24, 6.43], [8.45, 5.97, 8.49], [5.21, 6.37, 4.62], [2.73, 4.26, 6.99], [2.54, 2.57, 9.11], [9.46, 1.52, 5.29], [0.5, 3.71, 0.95], [8.83, 5.73, 1.23], [0.11, 2.49, 3.08], [1.65, 6.41, 8.08], [1.81, 1.65, 1.4], [4.32, 4.82, 3.06], [1.7, 0.24, 5.05], [9.19, 1.46, 0.95], [1.37, 1.83, 7.08], [4.72, 1.61, 8.43], [3.75, 7.73, 8.69], [0.05, 7.61, 2.3], [5.24, 0.06, 4.41], [2.6, 5.43, 4.74], [8.77, 6.59, 4.31], [3.69, 8.44, 1.23], [0.58, 0.15, 3.03], [3.74, 2.41, 4.33], [5.78, 9.14, 8.85], [6.01, 3.85, 4.39], [8.22, 9.19, 2.21], [5.62, 6.89, 2.18], [3.15, 6.92, 2.95], [6.77, 8.02, 3.93], [3.47, 8.2, 4.93], [7.22, 5.32, 3.03], [4.16, 1.0, 0.88], [0.94, 5.5, 2.99], [8.24, 3.7, 9.46], [4.84, 3.0, 6.34], [6.01, 0.79, 6.59], [5.55, 1.98, 2.73], [7.44, 7.11, 6.32], [1.47, 3.25, 5.01], [5.97, 6.65, 8.4], [5.86, 9.33, 1.84], [8.82, 4.1, 4.51], [6.62, 2.95, 7.88], [7.49, 1.0, 3.91], [6.43, 4.99, 0.65], [7.69, 3.11, 2.09], [8.17, 4.5, 6.79], [6.42, 1.94, 0.35], [3.17, 0.12, 3.07], [0.43, 0.07, 8.47], [2.37, 4.73, 9.66], [7.28, 7.51, 0.53], [1.18, 7.63, 4.45], [2.2, 8.63, 6.96], [1.81, 6.81, 0.87], [4.22, 5.95, 0.57], [0.53, 5.37, 6.01], [9.73, 7.69, 6.86], [3.61, 0.8, 6.23], [2.82, 0.24, 8.86], [7.99, 9.65, 9.55], [2.28, 3.59, 2.73], [4.73, 4.16, 8.62], [0.53, 3.99, 8.16], [1.31, 9.23, 0.9]]}}, "density": {"method": "The volume that VASP's r²SCAN gave after the learned potential's quench.", "known_error": "Against 31 measured amorphous metals it was 3% high on average, and its root-mean-square error in a change was 9%.", "g_per_cm3": 8.27}}